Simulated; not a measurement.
{"material": "amorphous Ta₀.₈Hf₀.₂O₂.₄ on 4H-SiC", "family": "amorphous insulators on GaN and silicon carbide", "design": {"channel": "4H-SiC", "host": "Ta", "guest": "Hf", "share": 0.2, "nitrogen": 0}, "what": "one periodic stack of amorphous Ta₀.₈Hf₀.₂O₂.₄ and 4H-SiC(0001), with two interfaces", "formula": "Hf5Ta20C120H24O72Si120", "method": "Quenched from the melt with the learned potential PET-MAD, and partly relaxed in r²SCAN with the channel's inner planes held. The barriers use this stack's line-up, HSE06 edges for the channel, and dielectric-dependent PBE0 edges for the vibrating glass. The channel is two mirrored halves, whose backs are capped with hydrogen and face each other across a gap.", "check_against_measurements": {"summary": "Barriers for holes were compared with 18 photoemission values from three groups, mostly of simple oxides on GaN. A change of insulator within one group's values was 0.63 eV off, against 1.03 eV for predicting no change, but among the metal oxides alone it was hardly better than predicting no change. Barriers for electrons failed the same check (1.6 eV off, no better than no change), and oxynitrides, the interface's own dipole and the other properties are unchecked.", "properties": {"barrier for holes": {"bar": "missed, with an error in a change of 0.63 eV, where 0.5 was allowed and predicting no change gives 1.03", "least_change_taken_as_resolved": "0.65 eV"}}, "failed": {"barrier for electrons": "an error in a change of 1.63 eV, against a bar of 0.50 and 1.60 for predicting no change"}}, "known_limit": "Against 12 measured cases on GaN and SiC, ten of this method's conduction edges were within about 0.8 eV, as often high as low. MgO's was about 3 eV too low, and that of an oxide of Al and Ti 1.5 eV too high. So a change in the barrier for electrons between insulators was no better than predicting none.", "caveats": ["By our own rule, a cell is partly crystallised if its cations' strongest Bragg peak is over half a perfect crystal's. Glassy ones have 0.15 to 0.4 of it, and some lie between.", "The hybrid's gaps of these glasses can miss those of real films by about 2 eV either way. Silica's is 9.9 eV against a measured 8.9 (Afanas'ev and Stesmans, 2000), and MgO's barriers on GaN are 2.3 eV for holes and 0.1 for electrons, against a measured 1.2 and 2.8 (Supardan and colleagues, 2019)."], "quench_ps": 13.8, "partly_crystallised": false, "strongest_bragg_peak_of_the_cations": 0.483, "barriers_ev": {"electrons": 0.22, "holes": 2.4}, "r2scan_gap_at_one_k_point_ev": 2.031, "largest_force_left_ev_angstrom": 0.072, "structure_from_learned_potential": {"lattice_angstrom": [[9.228, 5.328, 0.0], [-9.228, 5.328, 0.0], [0.0, 0.0, 43.475]], "sites_fractional": [["Si", 0.0032, 0.5016, 0.6301], ["Si", 0.1637, 0.8331, 0.6311], ["Si", 0.0012, 0.999, 0.6313], ["Si", 0.1681, 0.331, 0.6315], ["Si", 0.3326, 0.6702, 0.6298], ["Si", 0.3334, 0.1707, 0.6305], ["Si", 0.5029, 0.5007, 0.6294], ["Si", 0.6635, 0.8307, 0.6288], ["Si", 0.5027, 0.0006, 0.6301], ["Si", 0.6668, 0.3295, 0.6308], ["Si", 0.8321, 0.6668, 0.6305], ["Si", 0.8324, 0.1655, 0.63], ["C", 0.167, 0.6688, 0.6154], ["C", 0.3334, 0.0007, 0.6175], ["C", 0.1652, 0.1656, 0.6156], ["C", 0.3336, 0.5014, 0.617], ["C", 0.4988, 0.8336, 0.615], ["C", 0.5025, 0.3339, 0.6158], ["C", 0.6676, 0.6669, 0.6149], ["C", 0.8335, 0.9987, 0.6167], ["C", 0.6669, 0.1658, 0.615], ["C", 0.8335, 0.4993, 0.6171], ["C", 0.9988, 0.8325, 0.616], ["C", 0.0013, 0.3332, 0.6168], ["Si", 0.1667, 0.6673, 0.5723], ["Si", 0.3331, 0.0001, 0.5732], ["Si", 0.1661, 0.1663, 0.5726], ["Si", 0.3331, 0.5001, 0.5729], ["Si", 0.4995, 0.8334, 0.572], ["Si", 0.5005, 0.3332, 0.5725], ["Si", 0.667, 0.6667, 0.572], ["Si", 0.8337, 0.9999, 0.5728], ["Si", 0.6665, 0.1665, 0.5722], ["Si", 0.8332, 0.4998, 0.5729], ["Si", 0.9998, 0.8333, 0.5727], ["Si", 0.0003, 0.3332, 0.5729], ["C", 0.1667, 0.5, 0.5581], ["C", 0.3333, 0.8333, 0.5581], ["C", 0.1667, 1.0, 0.5581], ["C", 0.3333, 0.3333, 0.5581], ["C", 0.5, 0.6667, 0.5581], ["C", 0.5, 0.1667, 0.5581], ["C", 0.6667, 0.5, 0.5581], ["C", 0.8333, 0.8333, 0.5581], ["C", 0.6667, 1.0, 0.5581], ["C", 0.8333, 0.3333, 0.5581], ["C", 0.0, 0.6667, 0.5581], ["C", 0.0, 0.1667, 0.5581], ["Si", 0.1667, 0.5, 0.5145], ["Si", 0.3333, 0.8333, 0.5145], ["Si", 0.1667, 1.0, 0.5145], ["Si", 0.3333, 0.3333, 0.5145], ["Si", 0.5, 0.6667, 0.5145], ["Si", 0.5, 0.1667, 0.5145], ["Si", 0.6667, 0.5, 0.5145], ["Si", 0.8333, 0.8333, 0.5145], ["Si", 0.6667, 1.0, 0.5145], ["Si", 0.8333, 0.3333, 0.5145], ["Si", 0.0, 0.6667, 0.5145], ["Si", 0.0, 0.1667, 0.5145], ["C", 0.1667, 0.6667, 0.5], ["C", 0.3333, 0.0, 0.5], ["C", 0.1667, 0.1667, 0.5], ["C", 0.3333, 0.5, 0.5], ["C", 0.5, 0.8333, 0.5], ["C", 0.5, 0.3333, 0.5], ["C", 0.6667, 0.6667, 0.5], ["C", 0.8333, 0.0, 0.5], ["C", 0.6667, 0.1667, 0.5], ["C", 0.8333, 0.5, 0.5], ["C", 0.0, 0.8333, 0.5], ["C", 0.0, 0.3333, 0.5], ["Si", 0.1667, 0.6667, 0.4566], ["Si", 0.3333, 0.0, 0.4566], ["Si", 0.1667, 0.1667, 0.4566], ["Si", 0.3333, 0.5, 0.4566], ["Si", 0.5, 0.8333, 0.4566], ["Si", 0.5, 0.3333, 0.4566], ["Si", 0.6667, 0.6667, 0.4566], ["Si", 0.8333, 0.0, 0.4566], ["Si", 0.6667, 0.1667, 0.4566], ["Si", 0.8333, 0.5, 0.4566], ["Si", 0.0, 0.8333, 0.4566], ["Si", 0.0, 0.3333, 0.4566], ["C", 1.0, 0.5, 0.4422], ["C", 0.1667, 0.8333, 0.4422], ["C", 0.0, 0.0, 0.4422], ["C", 0.1667, 0.3333, 0.4422], ["C", 0.3333, 0.6667, 0.4422], ["C", 0.3333, 0.1667, 0.4422], ["C", 0.5, 0.5, 0.4422], ["C", 0.6667, 0.8333, 0.4422], ["C", 0.5, 1.0, 0.4422], ["C", 0.6667, 0.3333, 0.4422], ["C", 0.8333, 0.6667, 0.4422], ["C", 0.8333, 0.1667, 0.4422], ["Si", 1.0, 0.5, 0.3987], ["Si", 0.1667, 0.8333, 0.3987], ["Si", 0.0, 0.0, 0.3987], ["Si", 0.1667, 0.3333, 0.3987], ["Si", 0.3333, 0.6667, 0.3987], ["Si", 0.3333, 0.1667, 0.3987], ["Si", 0.5, 0.5, 0.3987], ["Si", 0.6667, 0.8333, 0.3987], ["Si", 0.5, 1.0, 0.3987], ["Si", 0.6667, 0.3333, 0.3987], ["Si", 0.8333, 0.6667, 0.3987], ["Si", 0.8333, 0.1667, 0.3987], ["C", 0.1667, 0.6667, 0.3842], ["C", 0.3333, 0.0, 0.3842], ["C", 0.1667, 0.1667, 0.3842], ["C", 0.3333, 0.5, 0.3842], ["C", 0.5, 0.8333, 0.3842], ["C", 0.5, 0.3333, 0.3842], ["C", 0.6667, 0.6667, 0.3842], ["C", 0.8333, 0.0, 0.3842], ["C", 0.6667, 0.1667, 0.3842], ["C", 0.8333, 0.5, 0.3842], ["C", 0.0, 0.8333, 0.3842], ["C", 0.0, 0.3333, 0.3842], ["H", 0.1667, 0.6667, 0.3596], ["H", 0.3333, 0.0, 0.3596], ["H", 0.1667, 0.1667, 0.3596], ["H", 0.3333, 0.5, 0.3596], ["H", 0.5, 0.8333, 0.3596], ["H", 0.5, 0.3333, 0.3596], ["H", 0.6667, 0.6667, 0.3596], ["H", 0.8333, 0.0, 0.3596], ["H", 0.6667, 0.1667, 0.3596], ["H", 0.8333, 0.5, 0.3596], ["H", 0.0, 0.8333, 0.3596], ["H", 0.0, 0.3333, 0.3596], ["Si", 0.006, 0.5077, 0.9967], ["Si", 0.1676, 0.8383, 0.9989], ["Si", 0.9988, 0.0007, 0.9999], ["Si", 0.165, 0.3356, 0.0017], ["Si", 0.3338, 0.6713, 0.9993], ["Si", 0.3299, 0.17, 0.0001], ["Si", 0.4946, 0.5, 0.9998], ["Si", 0.666, 0.8374, 0.9996], ["Si", 0.4976, 0.0037, 0.0005], ["Si", 0.6651, 0.3383, 0.9993], ["Si", 0.8298, 0.6666, 0.9991], ["Si", 0.8314, 0.171, 0.9993], ["C", 0.1679, 0.6721, 0.0138], ["C", 0.3319, 0.0039, 0.0143], ["C", 0.1635, 0.1669, 0.0151], ["C", 0.3325, 0.5037, 0.0148], ["C", 0.5008, 0.8372, 0.0142], ["C", 0.4976, 0.3355, 0.0144], ["C", 0.6637, 0.6684, 0.0134], ["C", 0.833, 0.0032, 0.0138], ["C", 0.6654, 0.171, 0.0141], ["C", 0.8355, 0.5031, 0.0129], ["C", 0.9979, 0.8331, 0.0137], ["C", 0.9979, 0.3373, 0.0134], ["Si", 0.1666, 0.6676, 0.0573], ["Si", 0.333, 0.0005, 0.0578], ["Si", 0.166, 0.1663, 0.0582], ["Si", 0.3335, 0.5009, 0.058], ["Si", 0.5002, 0.8338, 0.0577], ["Si", 0.4995, 0.3335, 0.0578], ["Si", 0.666, 0.6669, 0.0575], ["Si", 0.8334, 0.0006, 0.0576], ["Si", 0.6666, 0.1677, 0.0576], ["Si", 0.8344, 0.5007, 0.057], ["Si", 0.9996, 0.8328, 0.0575], ["Si", 0.9992, 0.3344, 0.0573], ["C", 0.1667, 0.5, 0.0723], ["C", 0.3333, 0.8333, 0.0723], ["C", 0.1667, 1.0, 0.0723], ["C", 0.3333, 0.3333, 0.0723], ["C", 0.5, 0.6667, 0.0723], ["C", 0.5, 0.1667, 0.0723], ["C", 0.6667, 0.5, 0.0723], ["C", 0.8333, 0.8333, 0.0723], ["C", 0.6667, 1.0, 0.0723], ["C", 0.8333, 0.3333, 0.0723], ["C", 0.0, 0.6667, 0.0723], ["C", 0.0, 0.1667, 0.0723], ["Si", 0.1667, 0.5, 0.1158], ["Si", 0.3333, 0.8333, 0.1158], ["Si", 0.1667, 1.0, 0.1158], ["Si", 0.3333, 0.3333, 0.1158], ["Si", 0.5, 0.6667, 0.1158], ["Si", 0.5, 0.1667, 0.1158], ["Si", 0.6667, 0.5, 0.1158], ["Si", 0.8333, 0.8333, 0.1158], ["Si", 0.6667, 1.0, 0.1158], ["Si", 0.8333, 0.3333, 0.1158], ["Si", 0.0, 0.6667, 0.1158], ["Si", 0.0, 0.1667, 0.1158], ["C", 0.1667, 0.6667, 0.1303], ["C", 0.3333, 0.0, 0.1303], ["C", 0.1667, 0.1667, 0.1303], ["C", 0.3333, 0.5, 0.1303], ["C", 0.5, 0.8333, 0.1303], ["C", 0.5, 0.3333, 0.1303], ["C", 0.6667, 0.6667, 0.1303], ["C", 0.8333, 0.0, 0.1303], ["C", 0.6667, 0.1667, 0.1303], ["C", 0.8333, 0.5, 0.1303], ["C", 0.0, 0.8333, 0.1303], ["C", 0.0, 0.3333, 0.1303], ["Si", 0.1667, 0.6667, 0.1738], ["Si", 0.3333, 0.0, 0.1738], ["Si", 0.1667, 0.1667, 0.1738], ["Si", 0.3333, 0.5, 0.1738], ["Si", 0.5, 0.8333, 0.1738], ["Si", 0.5, 0.3333, 0.1738], ["Si", 0.6667, 0.6667, 0.1738], ["Si", 0.8333, 0.0, 0.1738], ["Si", 0.6667, 0.1667, 0.1738], ["Si", 0.8333, 0.5, 0.1738], ["Si", 0.0, 0.8333, 0.1738], ["Si", 0.0, 0.3333, 0.1738], ["C", 1.0, 0.5, 0.1881], ["C", 0.1667, 0.8333, 0.1881], ["C", 0.0, 0.0, 0.1881], ["C", 0.1667, 0.3333, 0.1881], ["C", 0.3333, 0.6667, 0.1881], ["C", 0.3333, 0.1667, 0.1881], ["C", 0.5, 0.5, 0.1881], ["C", 0.6667, 0.8333, 0.1881], ["C", 0.5, 1.0, 0.1881], ["C", 0.6667, 0.3333, 0.1881], ["C", 0.8333, 0.6667, 0.1881], ["C", 0.8333, 0.1667, 0.1881], ["Si", 1.0, 0.5, 0.2317], ["Si", 0.1667, 0.8333, 0.2317], ["Si", 0.0, 0.0, 0.2317], ["Si", 0.1667, 0.3333, 0.2317], ["Si", 0.3333, 0.6667, 0.2317], ["Si", 0.3333, 0.1667, 0.2317], ["Si", 0.5, 0.5, 0.2317], ["Si", 0.6667, 0.8333, 0.2317], ["Si", 0.5, 1.0, 0.2317], ["Si", 0.6667, 0.3333, 0.2317], ["Si", 0.8333, 0.6667, 0.2317], ["Si", 0.8333, 0.1667, 0.2317], ["C", 0.1667, 0.6667, 0.2462], ["C", 0.3333, 0.0, 0.2462], ["C", 0.1667, 0.1667, 0.2462], ["C", 0.3333, 0.5, 0.2462], ["C", 0.5, 0.8333, 0.2462], ["C", 0.5, 0.3333, 0.2462], ["C", 0.6667, 0.6667, 0.2462], ["C", 0.8333, 0.0, 0.2462], ["C", 0.6667, 0.1667, 0.2462], ["C", 0.8333, 0.5, 0.2462], ["C", 0.0, 0.8333, 0.2462], ["C", 0.0, 0.3333, 0.2462], ["H", 0.1667, 0.6667, 0.2708], ["H", 0.3333, 0.0, 0.2708], ["H", 0.1667, 0.1667, 0.2708], ["H", 0.3333, 0.5, 0.2708], ["H", 0.5, 0.8333, 0.2708], ["H", 0.5, 0.3333, 0.2708], ["H", 0.6667, 0.6667, 0.2708], ["H", 0.8333, 0.0, 0.2708], ["H", 0.6667, 0.1667, 0.2708], ["H", 0.8333, 0.5, 0.2708], ["H", 0.0, 0.8333, 0.2708], ["H", 0.0, 0.3333, 0.2708], ["Ta", 0.8771, 0.4376, 0.8756], ["O", 0.1752, 0.8598, 0.9609], ["Ta", 0.6397, 0.4797, 0.9313], ["O", 0.4646, 0.3688, 0.9108], ["O", 0.0268, 0.5187, 0.6676], ["O", 0.0762, 0.568, 0.8253], ["Ta", 0.5102, 0.8293, 0.6969], ["O", 0.6737, 0.3334, 0.7857], ["O", 0.006, 0.7537, 0.8083], ["O", 0.0005, 0.8892, 0.7468], ["O", 0.671, 0.9963, 0.836], ["O", 0.3859, 0.1336, 0.771], ["O", 0.4848, 0.4866, 0.9615], ["O", 0.7401, 0.4228, 0.9029], ["O", 0.6561, 0.4821, 0.7245], ["Ta", 0.654, 0.6232, 0.6988], ["O", 0.9642, 0.1343, 0.849], ["O", 0.892, 0.276, 0.895], ["O", 0.9631, 0.4827, 0.7699], ["O", 0.5223, 0.998, 0.6679], ["O", 0.5167, 0.6394, 0.8298], ["O", 0.1744, 0.3377, 0.9647], ["O", 0.547, 0.992, 0.7819], ["O", 0.8074, 0.6622, 0.961], ["O", 0.2494, 0.3536, 0.8311], ["O", 0.0647, 0.0567, 0.7987], ["O", 0.8032, 0.2678, 0.8435], ["Hf", 0.1952, 0.616, 0.927], ["O", 0.4748, 0.4285, 0.7814], ["O", 0.6913, 0.6535, 0.9098], ["Hf", 0.635, 0.1629, 0.8152], ["O", 0.3311, 0.0422, 0.9054], ["O", 0.5401, 0.1686, 0.7266], ["O", 0.3307, 0.693, 0.6683], ["O", 0.1666, 0.1711, 0.9141], ["O", 0.0085, 0.9931, 0.669], ["Ta", 0.5547, 0.8142, 0.8108], ["O", 0.6368, 0.8119, 0.6662], ["O", 0.5158, 0.6732, 0.716], ["O", 0.9178, 0.2151, 0.7855], ["O", 0.8196, 0.1631, 0.6673], ["O", 0.2529, 0.4777, 0.9103], ["O", 0.0464, 0.5813, 0.8918], ["O", 0.7803, 0.6232, 0.7793], ["O", 0.3883, 0.8182, 0.8351], ["O", 0.15, 0.5196, 0.7247], ["O", 0.2541, 0.8411, 0.7796], ["O", 0.1769, 0.3232, 0.6687], ["Ta", 0.8712, 0.5384, 0.7994], ["O", 0.1829, 0.3894, 0.7792], ["O", 0.6763, 0.8531, 0.9606], ["Ta", 0.1914, 0.7643, 0.8217], ["O", 0.1871, 0.0299, 0.712], ["O", 0.6579, 0.3549, 0.9621], ["Ta", 0.2935, 0.3505, 0.931], ["O", 0.1999, 0.874, 0.8559], ["Ta", 0.2183, 0.2145, 0.7005], ["Ta", 0.1514, 0.6536, 0.6976], ["O", 0.3363, 0.6755, 0.9622], ["Ta", 0.3702, 0.4963, 0.8017], ["O", 0.0157, 0.8734, 0.91], ["Hf", 0.6548, 0.014, 0.9374], ["Ta", 0.8003, 0.1041, 0.8722], ["Hf", 0.8336, 0.8318, 0.9305], ["O", 0.0735, 0.2292, 0.726], ["Ta", 0.4014, 0.9789, 0.7554], ["O", 0.7247, 0.8583, 0.7899], ["O", 0.3757, 0.319, 0.7262], ["Ta", 0.1779, 0.0072, 0.9325], ["O", 0.5227, 0.5103, 0.6666], ["O", 0.6429, 0.9935, 0.7178], ["O", 0.6022, 0.0493, 0.8933], ["O", 0.8037, 0.8039, 0.712], ["O", 0.8093, 0.5061, 0.8414], ["O", 0.1451, 0.8183, 0.6687], ["Ta", 0.0164, 0.3477, 0.7496], ["O", 0.3419, 0.7918, 0.9015], ["O", 0.9978, 0.9862, 0.9619], ["Ta", 0.064, 0.2163, 0.8118], ["O", 0.8468, 0.2938, 0.7234], ["Ta", 0.6962, 0.1824, 0.697], ["O", 0.3445, 0.8352, 0.7189], ["Ta", 0.0037, 0.8584, 0.7035], ["O", 0.814, 0.1612, 0.9615], ["O", 0.7927, 0.974, 0.9047], ["O", 0.8231, 0.6709, 0.6684], ["O", 0.3113, 0.1697, 0.9623], ["O", 0.019, 0.6918, 0.7167], ["O", 0.6707, 0.3084, 0.6684], ["Hf", 0.9058, 0.8457, 0.7848], ["O", 0.4998, 0.0024, 0.9628], ["O", 0.4033, 0.6774, 0.7832], ["Ta", 0.5306, 0.3258, 0.7524], ["O", 0.4802, 0.1066, 0.8433], ["Ta", 0.3895, 0.9526, 0.8763], ["O", 0.3314, 0.1911, 0.667], ["O", 0.0314, 0.5257, 0.9596]]}, "structure_after_r2scan": {"lattice_angstrom": [[9.228, 5.328, 0.0], [-9.228, 5.328, 0.0], [0.0, 0.0, 43.475]], "sites_fractional": [["Si", 0.003, 0.4984, 0.63], ["Si", 0.1635, 0.8302, 0.6314], ["Si", 0.0026, 0.9985, 0.6317], ["Si", 0.1675, 0.3287, 0.6312], ["Si", 0.3325, 0.6675, 0.6296], ["Si", 0.3336, 0.1682, 0.6305], ["Si", 0.503, 0.4986, 0.6296], ["Si", 0.6639, 0.8285, 0.629], ["Si", 0.5026, 0.9985, 0.6302], ["Si", 0.6666, 0.3275, 0.6312], ["Si", 0.8325, 0.6654, 0.6307], ["Si", 0.8327, 0.1638, 0.6302], ["C", 0.1667, 0.6664, 0.6155], ["C", 0.3334, 0.9984, 0.6177], ["C", 0.1657, 0.1638, 0.6155], ["C", 0.3338, 0.4994, 0.6172], ["C", 0.4991, 0.8317, 0.6152], ["C", 0.5024, 0.3318, 0.6161], ["C", 0.6678, 0.6651, 0.6151], ["C", 0.834, 0.9971, 0.6171], ["C", 0.667, 0.1641, 0.6153], ["C", 0.8336, 0.4977, 0.6175], ["C", 0.9992, 0.8315, 0.6165], ["C", 0.001, 0.3308, 0.6166], ["Si", 0.1667, 0.6669, 0.5723], ["Si", 0.3331, 0.9995, 0.5732], ["Si", 0.166, 0.1658, 0.5726], ["Si", 0.3332, 0.4998, 0.5729], ["Si", 0.4996, 0.8331, 0.5721], ["Si", 0.5006, 0.3329, 0.5726], ["Si", 0.6671, 0.6664, 0.5721], ["Si", 0.8338, 0.9995, 0.5729], ["Si", 0.6665, 0.1663, 0.5723], ["Si", 0.8331, 0.4995, 0.573], ["Si", 0.9998, 0.8332, 0.5728], ["Si", 0.0002, 0.3326, 0.5728], ["C", 0.1667, 0.5, 0.5581], ["C", 0.3333, 0.8333, 0.5581], ["C", 0.1667, 1.0, 0.5581], ["C", 0.3333, 0.3333, 0.5581], ["C", 0.5, 0.6667, 0.5581], ["C", 0.5, 0.1667, 0.5581], ["C", 0.6667, 0.5, 0.5581], ["C", 0.8333, 0.8333, 0.5581], ["C", 0.6667, 1.0, 0.5581], ["C", 0.8333, 0.3333, 0.5581], ["C", 0.0, 0.6667, 0.5581], ["C", 0.0, 0.1667, 0.5581], ["Si", 0.1667, 0.5, 0.5145], ["Si", 0.3333, 0.8333, 0.5145], ["Si", 0.1667, 1.0, 0.5145], ["Si", 0.3333, 0.3333, 0.5145], ["Si", 0.5, 0.6667, 0.5145], ["Si", 0.5, 0.1667, 0.5145], ["Si", 0.6667, 0.5, 0.5145], ["Si", 0.8333, 0.8333, 0.5145], ["Si", 0.6667, 1.0, 0.5145], ["Si", 0.8333, 0.3333, 0.5145], ["Si", 0.0, 0.6667, 0.5145], ["Si", 0.0, 0.1667, 0.5145], ["C", 0.1667, 0.6667, 0.5], ["C", 0.3333, 0.0, 0.5], ["C", 0.1667, 0.1667, 0.5], ["C", 0.3333, 0.5, 0.5], ["C", 0.5, 0.8333, 0.5], ["C", 0.5, 0.3333, 0.5], ["C", 0.6667, 0.6667, 0.5], ["C", 0.8333, 0.0, 0.5], ["C", 0.6667, 0.1667, 0.5], ["C", 0.8333, 0.5, 0.5], ["C", 0.0, 0.8333, 0.5], ["C", 0.0, 0.3333, 0.5], ["Si", 0.1667, 0.6667, 0.4566], ["Si", 0.3333, 0.0, 0.4566], ["Si", 0.1667, 0.1667, 0.4566], ["Si", 0.3333, 0.5, 0.4566], ["Si", 0.5, 0.8333, 0.4566], ["Si", 0.5, 0.3333, 0.4566], ["Si", 0.6667, 0.6667, 0.4566], ["Si", 0.8333, 0.0, 0.4566], ["Si", 0.6667, 0.1667, 0.4566], ["Si", 0.8333, 0.5, 0.4566], ["Si", 0.0, 0.8333, 0.4566], ["Si", 0.0, 0.3333, 0.4566], ["C", 1.0, 0.5, 0.4422], ["C", 0.1667, 0.8333, 0.4422], ["C", 0.0, 0.0, 0.4422], ["C", 0.1667, 0.3333, 0.4422], ["C", 0.3333, 0.6667, 0.4422], ["C", 0.3333, 0.1667, 0.4422], ["C", 0.5, 0.5, 0.4422], ["C", 0.6667, 0.8333, 0.4422], ["C", 0.5, 1.0, 0.4422], ["C", 0.6667, 0.3333, 0.4422], ["C", 0.8333, 0.6667, 0.4422], ["C", 0.8333, 0.1667, 0.4422], ["Si", 1.0, 0.5, 0.3987], ["Si", 0.1667, 0.8333, 0.3987], ["Si", 0.0, 0.0, 0.3987], ["Si", 0.1667, 0.3333, 0.3987], ["Si", 0.3333, 0.6667, 0.3987], ["Si", 0.3333, 0.1667, 0.3987], ["Si", 0.5, 0.5, 0.3987], ["Si", 0.6667, 0.8333, 0.3987], ["Si", 0.5, 1.0, 0.3987], ["Si", 0.6667, 0.3333, 0.3987], ["Si", 0.8333, 0.6667, 0.3987], ["Si", 0.8333, 0.1667, 0.3987], ["C", 0.1667, 0.6667, 0.3842], ["C", 0.3333, 0.0, 0.3842], ["C", 0.1667, 0.1667, 0.3842], ["C", 0.3333, 0.5, 0.3842], ["C", 0.5, 0.8333, 0.3842], ["C", 0.5, 0.3333, 0.3842], ["C", 0.6667, 0.6667, 0.3842], ["C", 0.8333, 0.0, 0.3842], ["C", 0.6667, 0.1667, 0.3842], ["C", 0.8333, 0.5, 0.3842], ["C", 0.0, 0.8333, 0.3842], ["C", 0.0, 0.3333, 0.3842], ["H", 0.1667, 0.6667, 0.3596], ["H", 0.3333, 0.0, 0.3596], ["H", 0.1667, 0.1667, 0.3596], ["H", 0.3333, 0.5, 0.3596], ["H", 0.5, 0.8333, 0.3596], ["H", 0.5, 0.3333, 0.3596], ["H", 0.6667, 0.6667, 0.3596], ["H", 0.8333, 0.0, 0.3596], ["H", 0.6667, 0.1667, 0.3596], ["H", 0.8333, 0.5, 0.3596], ["H", 0.0, 0.8333, 0.3596], ["H", 0.0, 0.3333, 0.3596], ["Si", 0.0067, 0.5057, 0.9973], ["Si", 0.1675, 0.8364, 0.9996], ["Si", 0.999, 0.9992, 0.0001], ["Si", 0.1658, 0.3339, 0.0017], ["Si", 0.3344, 0.6697, 0.0001], ["Si", 0.3303, 0.1679, 0.0004], ["Si", 0.4953, 0.4982, 0.9997], ["Si", 0.6661, 0.8362, 1.0], ["Si", 0.4981, 0.0019, 0.0009], ["Si", 0.666, 0.3368, 0.9995], ["Si", 0.8301, 0.6651, 0.9992], ["Si", 0.8314, 0.1693, 0.9996], ["C", 0.1683, 0.6708, 0.0141], ["C", 0.3324, 0.0024, 0.0144], ["C", 0.1639, 0.1657, 0.0151], ["C", 0.3329, 0.5019, 0.0148], ["C", 0.5011, 0.8358, 0.0145], ["C", 0.4983, 0.3339, 0.0144], ["C", 0.6639, 0.6671, 0.0133], ["C", 0.8335, 0.0021, 0.0139], ["C", 0.6657, 0.1698, 0.0142], ["C", 0.8359, 0.5018, 0.013], ["C", 0.9978, 0.8317, 0.0139], ["C", 0.9986, 0.3354, 0.0135], ["Si", 0.1666, 0.6673, 0.0575], ["Si", 0.3331, 0.0003, 0.0579], ["Si", 0.1659, 0.166, 0.0581], ["Si", 0.3336, 0.5005, 0.058], ["Si", 0.5002, 0.8335, 0.0579], ["Si", 0.4995, 0.3331, 0.0577], ["Si", 0.6658, 0.6666, 0.0575], ["Si", 0.8335, 0.0005, 0.0576], ["Si", 0.6666, 0.1676, 0.0577], ["Si", 0.8345, 0.5005, 0.0571], ["Si", 0.9995, 0.8324, 0.0576], ["Si", 0.9993, 0.3338, 0.0574], ["C", 0.1667, 0.5, 0.0723], ["C", 0.3333, 0.8333, 0.0723], ["C", 0.1667, 1.0, 0.0723], ["C", 0.3333, 0.3333, 0.0723], ["C", 0.5, 0.6667, 0.0723], ["C", 0.5, 0.1667, 0.0723], ["C", 0.6667, 0.5, 0.0723], ["C", 0.8333, 0.8333, 0.0723], ["C", 0.6667, 1.0, 0.0723], ["C", 0.8333, 0.3333, 0.0723], ["C", 0.0, 0.6667, 0.0723], ["C", 0.0, 0.1667, 0.0723], ["Si", 0.1667, 0.5, 0.1158], ["Si", 0.3333, 0.8333, 0.1158], ["Si", 0.1667, 1.0, 0.1158], ["Si", 0.3333, 0.3333, 0.1158], ["Si", 0.5, 0.6667, 0.1158], ["Si", 0.5, 0.1667, 0.1158], ["Si", 0.6667, 0.5, 0.1158], ["Si", 0.8333, 0.8333, 0.1158], ["Si", 0.6667, 1.0, 0.1158], ["Si", 0.8333, 0.3333, 0.1158], ["Si", 0.0, 0.6667, 0.1158], ["Si", 0.0, 0.1667, 0.1158], ["C", 0.1667, 0.6667, 0.1303], ["C", 0.3333, 0.0, 0.1303], ["C", 0.1667, 0.1667, 0.1303], ["C", 0.3333, 0.5, 0.1303], ["C", 0.5, 0.8333, 0.1303], ["C", 0.5, 0.3333, 0.1303], ["C", 0.6667, 0.6667, 0.1303], ["C", 0.8333, 0.0, 0.1303], ["C", 0.6667, 0.1667, 0.1303], ["C", 0.8333, 0.5, 0.1303], ["C", 0.0, 0.8333, 0.1303], ["C", 0.0, 0.3333, 0.1303], ["Si", 0.1667, 0.6667, 0.1738], ["Si", 0.3333, 0.0, 0.1738], ["Si", 0.1667, 0.1667, 0.1738], ["Si", 0.3333, 0.5, 0.1738], ["Si", 0.5, 0.8333, 0.1738], ["Si", 0.5, 0.3333, 0.1738], ["Si", 0.6667, 0.6667, 0.1738], ["Si", 0.8333, 0.0, 0.1738], ["Si", 0.6667, 0.1667, 0.1738], ["Si", 0.8333, 0.5, 0.1738], ["Si", 0.0, 0.8333, 0.1738], ["Si", 0.0, 0.3333, 0.1738], ["C", 1.0, 0.5, 0.1881], ["C", 0.1667, 0.8333, 0.1881], ["C", 0.0, 0.0, 0.1881], ["C", 0.1667, 0.3333, 0.1881], ["C", 0.3333, 0.6667, 0.1881], ["C", 0.3333, 0.1667, 0.1881], ["C", 0.5, 0.5, 0.1881], ["C", 0.6667, 0.8333, 0.1881], ["C", 0.5, 1.0, 0.1881], ["C", 0.6667, 0.3333, 0.1881], ["C", 0.8333, 0.6667, 0.1881], ["C", 0.8333, 0.1667, 0.1881], ["Si", 1.0, 0.5, 0.2317], ["Si", 0.1667, 0.8333, 0.2317], ["Si", 0.0, 0.0, 0.2317], ["Si", 0.1667, 0.3333, 0.2317], ["Si", 0.3333, 0.6667, 0.2317], ["Si", 0.3333, 0.1667, 0.2317], ["Si", 0.5, 0.5, 0.2317], ["Si", 0.6667, 0.8333, 0.2317], ["Si", 0.5, 1.0, 0.2317], ["Si", 0.6667, 0.3333, 0.2317], ["Si", 0.8333, 0.6667, 0.2317], ["Si", 0.8333, 0.1667, 0.2317], ["C", 0.1667, 0.6667, 0.2462], ["C", 0.3333, 0.0, 0.2462], ["C", 0.1667, 0.1667, 0.2462], ["C", 0.3333, 0.5, 0.2462], ["C", 0.5, 0.8333, 0.2462], ["C", 0.5, 0.3333, 0.2462], ["C", 0.6667, 0.6667, 0.2462], ["C", 0.8333, 0.0, 0.2462], ["C", 0.6667, 0.1667, 0.2462], ["C", 0.8333, 0.5, 0.2462], ["C", 0.0, 0.8333, 0.2462], ["C", 0.0, 0.3333, 0.2462], ["H", 0.1667, 0.6667, 0.2708], ["H", 0.3333, 0.0, 0.2708], ["H", 0.1667, 0.1667, 0.2708], ["H", 0.3333, 0.5, 0.2708], ["H", 0.5, 0.8333, 0.2708], ["H", 0.5, 0.3333, 0.2708], ["H", 0.6667, 0.6667, 0.2708], ["H", 0.8333, 0.0, 0.2708], ["H", 0.6667, 0.1667, 0.2708], ["H", 0.8333, 0.5, 0.2708], ["H", 0.0, 0.8333, 0.2708], ["H", 0.0, 0.3333, 0.2708], ["Ta", 0.8931, 0.4412, 0.8732], ["O", 0.1744, 0.857, 0.9616], ["Ta", 0.6486, 0.4755, 0.9304], ["O", 0.4711, 0.3575, 0.9116], ["O", 0.0259, 0.5086, 0.6676], ["O", 0.0598, 0.5406, 0.8343], ["Ta", 0.5111, 0.8271, 0.6966], ["O", 0.6688, 0.3196, 0.7851], ["O", 0.0015, 0.731, 0.8086], ["O", 0.0024, 0.8661, 0.7474], ["O", 0.66, 0.9821, 0.8365], ["O", 0.383, 0.1164, 0.772], ["O", 0.4868, 0.4823, 0.9614], ["O", 0.7574, 0.4327, 0.9017], ["O", 0.6459, 0.474, 0.7248], ["Ta", 0.6518, 0.6198, 0.6991], ["O", 0.9561, 0.1203, 0.8476], ["O", 0.897, 0.2752, 0.8926], ["O", 0.9691, 0.4712, 0.7735], ["O", 0.5222, 0.9947, 0.6682], ["O", 0.5118, 0.6229, 0.8309], ["O", 0.1774, 0.3353, 0.9646], ["O", 0.5401, 0.9717, 0.7819], ["O", 0.8092, 0.6601, 0.9611], ["O", 0.2458, 0.3372, 0.8314], ["O", 0.0683, 0.04, 0.7994], ["O", 0.7884, 0.2536, 0.8428], ["Hf", 0.1993, 0.606, 0.9281], ["O", 0.471, 0.4076, 0.7822], ["O", 0.6876, 0.6503, 0.9103], ["Hf", 0.6212, 0.1447, 0.8147], ["O", 0.3258, 0.0256, 0.9057], ["O", 0.5376, 0.1593, 0.7265], ["O", 0.3305, 0.6886, 0.6683], ["O", 0.1714, 0.1667, 0.9145], ["O", 0.0162, 0.9979, 0.6699], ["Ta", 0.5513, 0.7971, 0.8115], ["O", 0.6388, 0.808, 0.6666], ["O", 0.5164, 0.6711, 0.7165], ["O", 0.9181, 0.1976, 0.7844], ["O", 0.821, 0.161, 0.6678], ["O", 0.2639, 0.4742, 0.9109], ["O", 0.0499, 0.578, 0.8946], ["O", 0.773, 0.6118, 0.7786], ["O", 0.3801, 0.796, 0.8359], ["O", 0.148, 0.5108, 0.7253], ["O", 0.25, 0.8203, 0.782], ["O", 0.1732, 0.3169, 0.6685], ["Ta", 0.8485, 0.513, 0.7986], ["O", 0.1825, 0.3764, 0.7792], ["O", 0.6765, 0.8523, 0.961], ["Ta", 0.1787, 0.7361, 0.8248], ["O", 0.1819, 0.0169, 0.7127], ["O", 0.6616, 0.3521, 0.9621], ["Ta", 0.3015, 0.3451, 0.9319], ["O", 0.1923, 0.8529, 0.857], ["Ta", 0.204, 0.1963, 0.6988], ["Ta", 0.1505, 0.6421, 0.6974], ["O", 0.3391, 0.6738, 0.963], ["Ta", 0.3691, 0.4789, 0.8023], ["O", 0.0119, 0.8669, 0.9105], ["Hf", 0.6552, 0.012, 0.9377], ["Ta", 0.7962, 0.0988, 0.8712], ["Hf", 0.8299, 0.8278, 0.9307], ["O", 0.0671, 0.2179, 0.7258], ["Ta", 0.3881, 0.9556, 0.757], ["O", 0.7285, 0.8431, 0.7938], ["O", 0.3622, 0.2987, 0.7262], ["Ta", 0.1739, 0.9999, 0.9329], ["O", 0.5228, 0.5062, 0.667], ["O", 0.6446, 0.9888, 0.7178], ["O", 0.6004, 0.0469, 0.8933], ["O", 0.8051, 0.7985, 0.7132], ["O", 0.7982, 0.496, 0.8406], ["O", 0.1436, 0.8112, 0.6692], ["Ta", 0.0143, 0.3371, 0.7501], ["O", 0.3479, 0.7834, 0.9024], ["O", 0.9979, 0.9834, 0.962], ["Ta", 0.0637, 0.1995, 0.8112], ["O", 0.8437, 0.2882, 0.7245], ["Ta", 0.6955, 0.1787, 0.6969], ["O", 0.3413, 0.8218, 0.7194], ["Ta", 0.0012, 0.8445, 0.7033], ["O", 0.8125, 0.1584, 0.9617], ["O", 0.7918, 0.9731, 0.9047], ["O", 0.8257, 0.6721, 0.6689], ["O", 0.3118, 0.1653, 0.9625], ["O", 0.0148, 0.6767, 0.7161], ["O", 0.6696, 0.306, 0.669], ["Hf", 0.9097, 0.831, 0.7855], ["O", 0.5017, 0.9993, 0.9632], ["O", 0.4048, 0.6614, 0.7834], ["Ta", 0.5162, 0.3074, 0.7502], ["O", 0.4675, 0.0886, 0.8428], ["Ta", 0.389, 0.9405, 0.877], ["O", 0.3301, 0.1839, 0.6673], ["O", 0.0349, 0.5215, 0.9603]]}, "definitions": "The barrier for holes is the channel's valence edge less the insulator's, and that for electrons is the insulator's conduction edge less the channel's. By our own rule, the glass's valence edge passes over one filled level for every 20 anions, which in oxides usually puts it 0.2 to 0.7 eV under the highest, and with nitrogen can put it further. Its conduction edge passes over up to as many empty levels that are spread over fewer than ten atoms.", "run_times": ["r²SCAN and HSE06 on the channel's crystal (8 atoms): 8 s on 16 vCPUs (Intel Xeon).", "melt, quench and vibrations of the glass with PET-MAD, 6 runs (102 atoms): 1,448 to 2,273 s each on 4 vCPUs (AMD EPYC).", "r²SCAN relaxation of the glass in the DFT code, 6 runs (102 atoms): 154 to 651 s each on 16 vCPUs (AMD EPYC, Intel Xeon).", "levels of the glass in the DFT code, once with HSE06 and twice with dielectric-dependent PBE0, 6 runs (102 atoms): 283 to 591 s each on 16 vCPUs (AMD EPYC, Intel Xeon).", "melt and quench of the insulator on the channel with PET-MAD, 10 runs (265 atoms): 803 to 2,076 s each on 16 vCPUs (AMD EPYC, Intel Xeon).", "r²SCAN relaxation of the stack in the DFT code, 10 runs (361 atoms): 167 to 781 s each on 16 vCPUs (AMD EPYC, Intel Xeon)."]}